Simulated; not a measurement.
{"title": "Re dissolved in RuAl", "series": ["Guests in RuAl, on the Al site", "Guests in RuAl, on the Ru site", "Re in intermetallic compounds, on a host atom's site"], "method": "Plane-wave PAW DFT in our DFT code, in a neutral periodic cell of the ideal crystal, of fixed size, at 0 K, with no zero-point energy or spin–orbit coupling. The learned potential PET-MAD-S 1.6 proposed starting structures, and gives none of the values. r²SCAN relaxed them with quicker settings: a 2×2×2 k-mesh, a smearing of 0.2 eV, coarser grids, larger cores for a host's late metals, and plane waves that fade out around 390 eV. r²SCAN's energies are single points at those structures, on a 5×5×5 mesh (interpolated from a coarser one) with that cutoff at 450 eV and a search for lower electronic and magnetic states, and are extrapolated from a smearing of 0.1 eV to none. PBEsol, RPBE and optB86b-vdW gave single points on the coarse mesh, with spin only where r²SCAN has moments and with those structures stretched to each one's own lattice, and take r²SCAN's correction for the mesh.", "definitions": "A solution energy is that of putting one guest atom in the crystal, and is positive where that costs energy. The guest comes from hexagonal close-packed Re. A removed host atom goes to a reservoir at either of two limits. Each is where the host meets that pure element (hexagonal close-packed Ru; face-centred cubic Al) or, if that comes first, where the other element's vacancies cost nothing. Each method has its own limits, which are named as in r²SCAN. These are outer bounds, which ignore antisites, the host's other compounds and any that the guest would form. A relaxation volume is by how much the defect would swell a free crystal, from the cell's pressure. The strain energy is roughly what that swelling would take off the solution energy, and hasn't been taken off. A route's highest saddle includes the making of any vacancy, and so is its activation energy in equilibrium, along its easiest direction. Routes and sites that aren't listed aren't compared, and may be lower.", "known_errors": "These solution energies haven't been checked against measurements. In compounds, activation energies were on average 51% off the measured ones, and 9 of 10 were too high. That misses our mark for the values. In tests, a final mesh 1.6 times as dense moved 9 solution energies by 0.03 eV on average (0.9% of their size, and 0.06 eV at most). Cells of twice the size moved 15 solution energies by 0.05 eV on average (1.4% of their size, and 0.19 eV at most). VASP in our DFT code's place moved 9 solution energies by 0.01 eV on average (0.3% of their size, and 0.03 eV at most).", "doubts": ["Some of these results are doubtful; see the notes after them."], "host": {"name": "RuAl", "structure": "CsCl type", "space_group": "Pm-3m (221)", "r²SCAN lattice constants, Å": [2.983, 2.983, 2.983], "r²SCAN bulk modulus, GPa": 220, "supercell": "108 sites, at least 12.66 Å from their images", "formation energy, eV per atom": {"r²SCAN": -0.71, "PBEsol": -0.63, "RPBE": -0.63, "optB86b-vdW": -0.63}, "r²SCAN mean Bader charges, e": {"Ru": -2.12, "Al": 2.12}, "r²SCAN chemical potentials, in eV from the pure elements'": {"Ru-rich": {"Ru": 0.0, "Al": -1.42}, "Al-rich": {"Ru": -1.42, "Al": 0.0}}}, "sites": {"on the Ru site": {"solution energy, eV": {"against pure Ru": {"r²SCAN": 1.24, "PBEsol": 1.24, "RPBE": 1.22, "optB86b-vdW": 1.22}, "Ru-rich": {"r²SCAN": 1.24, "PBEsol": 1.24, "RPBE": 1.22, "optB86b-vdW": 1.22}, "Al-rich": {"r²SCAN": -0.19, "PBEsol": -0.02, "RPBE": -0.04, "optB86b-vdW": -0.04}}, "agreement": "r²SCAN, PBEsol, RPBE and optB86b-vdW put its value against pure Ru from 1.22 to 1.24 eV, a spread of 2% of r²SCAN's value.", "in r²SCAN": {"guest's nearest atoms' distances, Å": {"Al": [2.66, 2.66, 2.66, 2.66, 2.67, 2.67, 2.67, 2.67], "Ru": [2.9, 2.91, 2.91, 2.92, 2.92, 2.92]}, "guest's Bader charge, e": -1.72, "guest's Bader volume, Å³": 22.5, "guest's moment, μB": 0.9, "relaxation volume, Å³": 2.1, "those distances in the perfect crystal, Å": {"Al": [2.58, 2.58, 2.58, 2.58, 2.58, 2.58, 2.58, 2.58], "Ru": [2.98, 2.98, 2.98, 2.98, 2.98, 2.98]}, "guest's distance from the site, Å": 0.01, "largest move of a host atom, Å": 0.09, "strain energy of the fixed cell, eV": 0.0, "atoms around the guest (x y z from it, Å)": "Al -1.54 -1.54 -1.54; Al -1.53 1.54 -1.54; Al -1.53 -1.54 1.54; Al 1.55 -1.53 -1.53; Al 1.54 1.54 -1.53; Al -1.53 1.54 1.54; Al 1.54 1.54 1.54; Al 1.54 -1.53 1.54; Ru -2.90 0.00 0.00; Ru 0.01 0.00 -2.91; Ru 0.01 -2.91 0.00; Ru 0.00 0.00 2.92; Ru 2.92 0.01 0.00; Ru 0.00 2.92 0.00"}}, "on the Al site": {"solution energy, eV": {"against pure Al": {"r²SCAN": 0.88, "PBEsol": 1.0, "RPBE": 0.95, "optB86b-vdW": 1.02}, "Ru-rich": {"r²SCAN": -0.54, "PBEsol": -0.25, "RPBE": -0.31, "optB86b-vdW": -0.23}, "Al-rich": {"r²SCAN": 0.88, "PBEsol": 1.0, "RPBE": 0.95, "optB86b-vdW": 1.02}}, "agreement": "r²SCAN, PBEsol, RPBE and optB86b-vdW put its value against pure Al from 0.88 to 1.02 eV, a spread of 16% of r²SCAN's value.", "in r²SCAN": {"guest's nearest atoms' distances, Å": {"Ru": [2.58, 2.58, 2.58, 2.58, 2.58, 2.58, 2.58, 2.58], "Al": [3.01, 3.01, 3.01, 3.01, 3.01, 3.01]}, "guest's Bader charge, e": 0.28, "guest's Bader volume, Å³": 14.6, "guest's moment, μB": 0.0, "relaxation volume, Å³": 2.4, "those distances in the perfect crystal, Å": {"Ru": [2.58, 2.58, 2.58, 2.58, 2.58, 2.58, 2.58, 2.58], "Al": [2.98, 2.98, 2.98, 2.98, 2.98, 2.98]}, "guest's distance from the site, Å": 0.0, "largest move of a host atom, Å": 0.03, "strain energy of the fixed cell, eV": 0.0, "atoms around the guest (x y z from it, Å)": "Ru 1.49 -1.49 1.49; Ru 1.49 -1.49 -1.49; Ru 1.49 1.49 -1.49; Ru -1.49 -1.49 -1.49; Ru -1.49 -1.49 1.49; Ru 1.49 1.49 1.49; Ru -1.49 1.49 -1.49; Ru -1.49 1.49 1.49; Al 3.01 0.00 0.00; Al 0.00 -3.01 0.00; Al 0.00 3.01 0.00; Al -3.01 0.00 0.00; Al 0.00 0.00 -3.01; Al 0.00 0.00 3.01"}}}, "compared": {"Ru-rich": {"lowest of these sites": {"r²SCAN": "Al site", "PBEsol": "Al site", "RPBE": "Al site", "optB86b-vdW": "Al site"}, "each route's highest saddle over the guest on its lowest site, eV": {"by Ru vacancies": {"r²SCAN": 5.62, "PBEsol": 5.54, "RPBE": 5.15, "optB86b-vdW": 5.25}, "by Al vacancies": {"r²SCAN": 7.14, "PBEsol": 7.12, "RPBE": 6.46, "optB86b-vdW": 6.78}}, "lowest of these routes": {"r²SCAN": "by Ru vacancies", "PBEsol": "by Ru vacancies", "RPBE": "by Ru vacancies", "optB86b-vdW": "by Ru vacancies"}}, "Al-rich": {"lowest of these sites": {"r²SCAN": "Ru site", "PBEsol": "Ru site", "RPBE": "Ru site", "optB86b-vdW": "Ru site"}, "each route's highest saddle over the guest on its lowest site, eV": {"by Ru vacancies": {"PBEsol": 2.8, "RPBE": 2.34, "optB86b-vdW": 2.54}, "by Al vacancies": {"r²SCAN": 9.63, "PBEsol": 9.39, "RPBE": 8.73, "optB86b-vdW": 9.1}}, "lowest of these routes": {"r²SCAN": "by Ru vacancies", "PBEsol": "by Ru vacancies", "RPBE": "by Ru vacancies", "optB86b-vdW": "by Ru vacancies"}}}, "notes_on_the_results": {"doubts": ["The route by Ru vacancies has doubts, which its own record lists.", "The route by Al vacancies has doubts, which its own record lists."]}, "run_times": ["r²SCAN relaxation of the perfect supercell, in our DFT code (108 atoms): 33 s on 16 vCPUs (AMD EPYC).", "r²SCAN single points at the full cutoff, on the fine mesh with a search for lower electronic states, and on the coarse mesh, in our DFT code (108 atoms): 963 s on 16 vCPUs (AMD EPYC).", "single points in PBEsol, RPBE, optB86b-vdW, in our DFT code (108 atoms): 70 s on 8 vCPUs (AMD EPYC).", "relaxations of a reference crystal or molecule in each functional, in our DFT code, 8 runs (1 to 2 atoms): 5 to 14 s each on 8 vCPUs (AMD EPYC).", "a search for single sites' forms with the learned potential PET-MAD-S 1.6, which only proposes structures, 2 runs (108 atoms): 58 to 106 s each on 4 vCPUs (Intel Xeon).", "r²SCAN relaxations of one site, in our DFT code, 2 runs (108 atoms): 78 to 136 s each on 8 vCPUs (AMD EPYC).", "r²SCAN single points at the full cutoff, on the fine mesh with a search for lower electronic states, and on the coarse mesh, in our DFT code, 2 runs (108 atoms): 32 to 57 s each on one H100.", "single points in PBEsol, RPBE, optB86b-vdW, in our DFT code, 2 runs (108 atoms): 12 to 30 s each on one H100."]}